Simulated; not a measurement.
{"formula": "YCrF6", "space_group": "C2/m", "property": "band gap and magnetic moments under pressure", "method": {"name": "r²SCAN+U+rVV10 (U = 1 eV on Cr), from cells of slightly less and more volume with the shape and atoms relaxed, at 0 K", "program": "dft", "known_error": "In our tests of r²SCAN on nine mostly stiff crystals without moments, the gap's dE/d ln V was on average 1.0 eV from the measured one and its dE/dP 7 meV per GPa, though a soft crystal's error per GPa can be many times that, and those tests say nothing of a magnet's slopes."}, "notes": ["Its molecules, chains or layers are only weakly bound to one another, so the modulus, and any slope per GPa, is rough.", "The remaining notes are on the crystal's structure and ground state.", "In our tests on five chlorides and bromides, the gap in r²SCAN with a U was up to 1.5 eV too narrow. We have tested no fluoride, whose gap may be several eV too narrow.", "r²SCAN+U+rVV10 can choose the wrong magnetic order, or give one to a crystal that really has none."], "caution": "Some of these results are doubtful; see the notes after them.", "values": {"gap_slope_with_pressure_meV_per_GPa": 19.2, "gap_slope_with_log_volume_eV": -0.71, "least_direct_gap_slope_with_log_volume_eV": -0.1, "log_moment_slope_with_log_volume": 0.02, "hydrostatic_bulk_modulus_GPa": 36.8}, "structure": {"cell": {"a": 5.296, "b": 7.788, "c": 5.03, "beta": 101.4}, "sites": [["Y", "2a", 0, 0, 0], ["Cr", "2d", 0, 0.5, 0.5], ["F", "4i", 0.2262, 0, 0.6901], ["F", "8j", 0.1884, 0.3395, 0.755]], "relaxed_in": "r²SCAN+U+rVV10 (U = 1 eV on Cr)", "starting_structure": "a calculated one from the Alexandria database"}, "ground_state": {"method": "r²SCAN+U+rVV10", "program": "dft", "energy_above_hull_meV_per_atom": 117, "band_gap_eV": 4.02, "magnetic_order": "ferromagnetic", "kind_of_order_is_decided_in_this_method": false}, "notes_on_the_results": {"notes": ["With 2% less and more volume (steps of 0.02 in ln V), and the shape and atoms relaxed, in the same magnetic order, the pressure changes by +0.78 and −0.69 GPa, which is a bulk modulus of 36.8 GPa. Each 1% of volume changes a by 0.03%, b by 0.73% and c by 0.27%, and the angles too.", "The r²SCAN+U+rVV10 gap changes by +13 meV when squeezed and by −15 meV when stretched, so dE/d ln V is −0.71 eV and dE/dP is 19.2 meV per GPa.", "The least direct gap changes by +1 meV when squeezed and by −3 meV when stretched, so its dE/d ln V is −0.10 eV and its dE/dP is 2.7 meV per GPa. The two sides differ, so that slope is rough.", "The integral of the spin density's size, which is 0.39 μB per atom, changes by −0.03% when squeezed and by +0.03% when stretched, so d ln m/d ln V is 0.02. The net moment doesn't change.", "In this method a strain lowers the structure's energy, so it is mechanically unstable, and these results are for it with its symmetry kept.", "A slope of under 1 eV in the volume is within the method's error, so even its sign is unsure.", "The remaining notes are on the crystal's structure and ground state.", "Another structure of this formula, one from OQMD in space group Fm-3m, lies 33 meV per atom below the crystal.", "The magnetic order is undecided, since the lowest states are too close to rank with confidence.", "The gap depends on the order: in r²SCAN+U+rVV10 and on the same k-points, another state, with opposed spins and no net moment, has a gap that is 0.19 eV wider."]}, "run_times": {"this_property": ["r²SCAN+U+rVV10 relaxation in a fixed cell, 9 runs (8 atoms, 392 k-points, spin-polarised): from 10 s (1 step) to 38 s (4 steps) on 16 vCPUs (Intel Xeon), summing to 3.8 min.", "r²SCAN+U+rVV10 single point with band energies, 3 runs (8 atoms, 392 k-points, bands at 85 k-points, spin-polarised): 10 to 21 s each on 16 vCPUs (Intel Xeon), summing to 43 s.", "Together these used 72 vCPU-minutes."]}}